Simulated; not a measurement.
{"formula": "HgIn2Te4", "space_group": "I-42m", "property": "an insulator's onset of absorption, refractive index and limiting solar efficiency", "method": {"name": "an absorption spectrum, starting from the crystal as relaxed in r²SCAN+rVV10", "program": "dft", "settings": {"gap": "own", "wavelength": 589, "thickness": 500}, "run_in": "r²SCAN+rVV10", "by_quantity": ["optical gap: r²SCAN+rVV10 with independent particles and r²SCAN+rVV10's gap, where absorption reaches 1 per μm", "birefringence: r²SCAN+rVV10 with independent particles and r²SCAN+rVV10's gap, at long wavelengths; in size", "electronic permittivity: r²SCAN+rVV10 with independent particles and r²SCAN+rVV10's gap; a mean over directions", "refractive index: r²SCAN+rVV10 with independent particles and r²SCAN+rVV10's gap, at long wavelengths; a mean over directions"], "in_general": "Direct transitions are summed as independent particles, usually on r²SCAN's bands, and all are moved by one shift, to the chosen method's least direct gap. Excitons, local fields, phonons and spin–orbit coupling are left out. Abbe numbers are typically a quarter too high, and absorption near the edge is often only half the measured. The DFT code gives the shifted dielectric function and the gap's transitions, from few k-points, since it interpolates by k·p theory. Our own scripts work out the absorption, indices, Kane energy and a film's limiting efficiency under NREL's ASTM G173 spectrum.", "caveats": ["Two orderings of Hg and In have been reported. This is the one in I-42m, and the one in I-4 is calculated apart."]}, "notes": ["If p, d or f levels of Hg and Te form a band edge, spin–orbit coupling mixes them, which can shrink the spread between polarisations."], "structure": {"cell": {"a": 6.217, "c": 12.663}, "sites": [["Hg", "2a", 0, 0, 0], ["In", "4d", 0, 0.5, 0.25], ["Te", "8i", 0.2794, 0.2794, 0.1131]], "relaxed_in": "r²SCAN+rVV10", "starting_structure": "a guess, made by ordering Hg and In as in a defect stannite, in the cell of an entry of the Crystallography Open Database"}, "values": {"photon_energy_at_which_absorption_reaches_1_per_μm_in_eV": 1.03, "height_of_the_onset_of_absorption_above_the_band_gap_in_eV": 0.16, "Kane_energy_of_the_transition_across_the_least_direct_gap_in_eV": 5.54, "spread_of_the_onset_of_absorption_between_polarisations_in_eV": 0.2, "absorption_coefficient_at_589_nm_in_per_μm": 20.83, "limiting_solar_efficiency_of_a_film_500_nm_thick_in_%": 25.0, "refractive_index_at_589_nm": 4.19, "refractive_index_at_589_nm_if_that_lies_below_the_direct_gap": null, "long-wave_refractive_index_by_independent_particles": 3.24, "electronic_permittivity_by_independent_particles": 10.47, "birefringence_at_589_nm": 0.052, "birefringence_at_589_nm_if_that_lies_below_the_direct_gap": null, "long-wave_birefringence_by_independent_particles": 0.031, "Abbe_number": null}, "notes_on_the_results": {"notes": ["Optical spectrum by independent particles, in the DFT code with r²SCAN+rVV10, without excitons, local fields, phonons or spin–orbit coupling. The least direct gap is the same as in r²SCAN+rVV10, 0.86 eV. That is also its band gap.", "The transition across r²SCAN+rVV10's least direct gap, at Γ, is allowed: its Kane energy 2|p|²/m is 5.54 eV, as a mean over polarisations (8.3 across c and 0.00 along c). That is summed over the 2 transitions within about 0.03 eV of the lowest.", "Averaged over polarisations, absorption reaches 1 per μm (10⁴ cm⁻¹) at 1.03 eV, which is 0.16 eV above the band gap of 0.86 eV, and 10 per μm at 1.94 eV. At 589 nm (2.10 eV) it is 21 per μm.", "Some polarisation reaches 1 per μm at 0.94 eV, and at 1.13 eV all of them do, a spread of 0.20 eV. By axis, it is first reached at 0.94 eV across c and 1.13 eV along c.", "Up to 8 eV, the mean ε₂ has peaks of 12 at 2.4 eV and 13 at 4.1 eV.", "With the ions held, the mean permittivity is 10.47 in the static limit, for a long-wave index of 3.24 and a birefringence of 0.031. At 589 nm the mean refractive index is 4.19 (4.18 across c and 4.23 along c), with a birefringence of 0.052. That photon's energy lies above the direct gap, so the index there is the real part of a complex one, and can change fast with the wavelength. The mean index doesn't rise from 656 nm to 486, where it is 4.02 and 3.45, so it has no Abbe number.", "Sunlight (AM1.5G) offers 52.1 mA/cm² above the band gap of 0.86 eV, of which a film 500 nm thick on a mirror, with no reflection at its front, absorbs 47.1. With only the radiative loss of a perfect absorber with that gap, the film's efficiency would be 25.0%."]}, "run_times": {"this_calculation": ["r²SCAN+rVV10 single point with independent-particle optics, 2 runs (7 atoms, 147 k-points): 64 s (1 k-point for the optics, 13 empty bands) and 6.5 min (43 empty bands) on 4 vCPUs (Intel Xeon)."]}}